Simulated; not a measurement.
{"formula": "TiO2", "space_group": "I4_1/amd", "property": "point defect", "of": {"defect": "interstitial Au"}, "method": {"name": "r²SCAN supercell at one k-point, searched from several starting structures in PBEsol, relaxed in VASP, given its energies by single points in our DFT code, corrected for its size, and set against HSE06's band edges, with VASP's changes of energy in a larger supercell of 144 atoms", "program": "VASP 6.6.1 for the supercells' structures, with our DFT code for their energies, our DFT code for the band edges and the permittivity, and pydefect 0.10.1 for the correction", "known_error": "Twenty-nine levels of Ti to Cu, nearly all in tetrahedral semiconductors, were 0.2 eV from measured ones on average, but both in gaps of over 3.5 eV were 0.8 too high; formation energies were 0.5 eV off for Schottky and Frenkel pairs, nearly all in halides, and a like calculation of neutral oxygen vacancies was 0.8 eV off; those tests had no larger supercell and no 4d or 5d guest. All those tests but the oxygen vacancies' had VASP's energies for the supercells, and not our DFT code's. The cells weren't relaxed again in our DFT code, which would usually change the energies only slightly. A capture's relaxation and emission peak are more sensitive to that."}, "notes": ["Charges from +3 to +1 were calculated, in a supercell of 72 atoms whose images lie 9.6 Å apart. There, at one mean-value k-point, away from Γ, VASP relaxed ten defect structures with PBEsol, and then, with r²SCAN, the best at each charge that the defect held. A relaxation stops, often at its first step in the second functional, once it is predicted to gain under 4 meV more in the first or 8 meV in the second, and that gain is counted. One that runs out of steps may have up to 50 meV left. The size correction (after Kumagai and Oba) uses a static permittivity of 27 to 57 by axis.", "Where Au has a partly filled d or f shell, its levels are less sure, since r²SCAN misplaces such a shell.", "Spin–orbit coupling is left out, though it is strong in the 5d shell of Au, so any level or spin that involves that shell is less sure.", "The remaining notes are on the crystal's structure and ground state.", "The gap in r²SCAN is typically 20 to 30% too narrow, by our tests."], "caution": "Some of these results are doubtful; see the notes after them.", "structure": {"origin_choice": 2, "cell": {"a": 3.778, "c": 9.583}, "sites": [["Ti", "4a", 0, 0.75, 0.125], ["O", "8e", 0, 0.25, 0.0823]], "relaxed_in": "r²SCAN", "starting_structure": "a measured one from the Crystallography Open Database"}, "values": {"host_band_gap_eV": 3.64, "stable_charges": [3, 1], "further_charges_may_be_stable": true, "transition_levels": [{"charges": "+3/+1", "above_valence_band_eV": 2.45, "below_conduction_band_eV": 1.19}], "formation_energy_with_fermi_level_at_valence_band_top_eV": {"+3": -3.63, "+2": -1.05, "+1": 1.27}, "formation_energy_with_fermi_level_in_mid_gap_eV": null, "growth_for_these_energies": {"favours_the_defect": "most", "chemical_potentials_from_elements_at_0_K_eV": {"Au": 0.0}, "in_equilibrium_with": ["elemental Au"]}, "capture_of_a_carrier": {"charge_before": 1, "captures": "hole", "zero_phonon_line_eV": 2.32, "relaxation_energy_eV": 1.07, "mean_phonon_energy_meV": 51, "huang_rhys_factor": 20.9, "classical_barrier_to_nonradiative_capture_eV": 0.37, "emission_peak_if_radiative_eV": 1.25, "emission_width_at_300_K_eV": 0.63}}, "ground_state": {"method": "r²SCAN", "program": "our DFT code", "energy_above_hull_meV_per_atom": 0, "magnetic_order": "none"}, "notes_on_the_results": {"notes": ["Aligned by the mean electrostatic potential, HSE06's valence-band top lies 0.63 eV below r²SCAN's, and its conduction-band bottom 0.49 eV above r²SCAN's, whose gap is 2.51 eV with the supercell's settings. Unless it is said below, a deep level stays put while those edges move, so its depth changes by that edge's shift.", "The formation energies and levels are from single points in our DFT code with r²SCAN, at the same k-point, on the structures that VASP relaxed: the perfect cell's and the defect's at charges of +3, +2 and +1. The elements' energies are our DFT code's too, as the chemical potentials are. The structures, the spins, the orbitals that decide which states count, the band masses, the changes in the larger supercell and the relaxation that follows a capture are VASP's. So are r²SCAN's own gap and band edges above, and the energy by which the perfect crystal traps a carrier, which therefore compares only roughly with the energies here.", "With r²SCAN, VASP also relaxed the states that are stable or nearly so in a larger supercell, of 144 atoms whose images lie 12.2 Å apart, and corrected them likewise. That changed their energies by +0.02 eV at +3, −0.01 eV at +2 and −0.01 eV at +1. The results include those changes, while the structures, the relaxation that follows a capture and any other state's energy are the first cell's. Counting from the valence-band top, the first cell alone gave (+3/+1) at 2.47 eV; (+1/0) not settled.", "The level (+3/+1) takes more than one electron at once (negative U), and there the charge +2 lies 0.13 eV higher. It isn't known whether the defect can turn negative.", "At a charge of +3, it has 4 O at 1.99 Å. At a charge of +1, it has 4 O at 2.03 to 2.45 Å.", "At a charge of +1 the defect can capture a hole from the valence-band top, which frees 2.32 eV. The atoms then move, by 4.1 amu^½ Å in mass-weighted distance, and give 1.07 eV to phonons, so the emission peaks at 1.25 eV. Of that relaxation, 0.30 eV is the correction for the cell's size, mostly for the ions' polarisation beyond it. The motion and its forces are only those within the cell. By the forces that set off that motion, the phonons' mean energy is 51 meV, and so the Huang–Rhys factor is 21. That makes the band 0.55 eV wide at half its height in the cold, and 0.63 eV at 300 K. The two states' parabolas cross 0.37 eV up, which is the classical barrier to capture without light. Any error in HSE06's gap passes into these energies. This capture is at the level (+2/+1), 2.32 eV above the valence-band top and 1.32 eV below the conduction-band bottom. That isn't among the levels above, since the state at a charge of +2 misses being stable by 0.13 eV where it comes nearest. In that state, with one unpaired electron and 43% of the atoms' spin on one Au, it has 4 O at 2.11 Å. Stiff modes rule the phonons' mean energy, so the Huang–Rhys factor is a lower bound. This isn't the light of a transition within Au's own d or f shells, which wasn't calculated. The hole is taken from its band's edge, though by this method it first traps itself in this crystal, by 0.35 eV, which would lower the zero-phonon line by as much. In our tests in GaN, this method's emission peaks were 0.15 to 0.9 eV too low.", "These further numbers aren't settled. With a calculated band mass of 0.63 free-electron masses, a hydrogen-like model would bind the electron at a charge of 0 by under 0.01 eV.", "No charge more negative than +1 was calculated. The defect may rearrange again to take more carriers, so which of those are stable isn't known.", "These numbers aren't settled, and are only for information. With the Fermi level at the valence-band top, the formation energy came out at 4.90 eV or less at a charge of 0. A bound isn't a run's energy, but that of the next charge with a weakly bound carrier added. In mid-gap the formation energy came out at 1.83 eV.", "With the Fermi level less than 1.21 eV above the valence-band top its energy is below zero, so it would form until it had pushed the Fermi level back.", "No charge more positive than +3 was calculated, though it may reach one, so a level may be missing, and the formation energy too high. Each charge's spin was chosen at a k-point that splits degenerate levels, and in PBEsol unless another came close there, so a higher one may be the true one. Only its likeliest places were calculated, so a lower one may have been missed. Only the nearest neighbours are listed, so longer bonds may be left out. In such a compound of Ti, HSE06's gap may be too wide as well as too narrow, and the levels' depths err with it. The edges' error also passes into the formation energies of charged states, and of those with a shallow or localised carrier.", "This defect has no settled list of stable charges in HSE06, so the functionals aren't compared on those, or on whether it has donor or acceptor levels. The one level that can be compared is (+3/+1): r²SCAN and HSE06 put it 67% and 69% of the way up their gaps, and differ by 2% of the gap. Levels that aren't settled in HSE06 are left out of this comparison, and the functionals may differ more on those. These results aren't independent: the hybrid starts from r²SCAN's structures and spins and tries no other charge, and r²SCAN takes HSE06's band edges. The defect wasn't calculated in DD-RSH-CAM. The programs differ too, since r²SCAN's energies are our DFT code's and a hybrid's are VASP's, which can account for part of any disagreement. In r²SCAN, the two programs put this defect's levels up to 0.08 eV apart, or 2.3% of the gap."]}, "run_times": {"this_property": ["Our DFT code, r²SCAN single point, 5 runs: from 3 s (6 atoms, 147 k-points) to 55 s (73 atoms, 1 k-point, spin-polarised, charged cell) on 4 vCPUs, summing to 2.4 min.", "Our DFT code, HSE06 single point with band energies (6 atoms, 147 k-points, bands at 5 k-points): 23 s on 16 vCPUs (AMD EPYC).", "Our DFT code, r²SCAN single point with band energies (6 atoms, 243 k-points, bands at 4 k-points): 7 s on 4 vCPUs (AMD EPYC).", "Our DFT code, r²SCAN DFPT Γ-point phonons, permittivity and Born charges with their ground state (6 atoms, 200 k-points, further k-points of its own for the field's response): 23 s on 4 vCPUs (Intel Xeon).", "pydefect, finite-size charge corrections, 18 runs: 2 to 3 s each on 4 vCPUs (AMD EPYC), summing to 44 s.", "Its runs, timed or not, include those on the perfect crystal, and any on an element, but not those behind its hull of competing phases."]}}